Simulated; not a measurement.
{"material": "MoIr₃ on Ge(111)", "family": "metallic compounds on silicon and germanium", "design": {"semiconductor": "Ge", "face": "(111)", "contact": "MoIr3"}, "name": "MoIr₃ on Ge(111)", "semiconductor": "Ge", "semiconductor_face": "(111)", "contact": "MoIr3", "contact_structure": "relaxed from COD 1523680", "contact_space_group": "P6_3/mmc", "spin": "none, so any magnetic order is left out", "terminating_element": null, "segregated_element": null, "method": "Periodic cells of alternating semiconductor and contact, each with two interfaces and its own orientation of the contact, which takes the strain. The learned potential PET-MAD chose each cell's endings and arrangement. Our DFT code then relaxed all but the semiconductor's middle in r²SCAN (PAW, 480 eV). A barrier joins r²SCAN's Fermi level to the bulk's HSE06 band edges through the electrostatic potential in that middle, with spin–orbit coupling in the valence edge. It and the interface energy are means of the cell's two interfaces. The interface energy is against the bulk semiconductor and the strained contact, whose strain energy is the learned potential's, at the chemical potentials given, which are in the middle of any range that is left free, and against the pure element for any added atoms. That with no reservoir has each cell at the potentials that favour it least, of those that the two crystals allow. A relaxation has settled once its forces are under 0.12 eV/Å and the next step promises under 0.03 eV, or once they are under 0.35 eV/Å and two steps have gained under 0.03 eV.", "check_against_measurements": {"summary": "This method failed its comparison with measurements on such contacts. Against published barriers of 12 compound contacts on Si and Ge, half of them sputtered nitrides and most with one reading, it was 0.30 eV off (root mean square). The difference between two contacts was 0.36 eV off, which is worse than the 0.26 eV of predicting none, and had the right sign in only 7 of 18 pairs that differ by 0.2 eV or more. Three of the nitrides, including the worst miss, had an amorphous layer at the interface, which the calculation lacks, but it fails without them too. SiGe and interface energies are unchecked. So these values are this method's, and aren't known to be a real contact's.", "properties": {}}, "known_limit": "In the comparison with measurements, six of the seven contacts on Ge whose electron barriers were calculated under 0.35 eV measure 0.49 to 0.60 eV. So a low calculated electron barrier on Ge, or a high one for holes, is probably not a real contact's.", "notes": ["every interface is clean and at 0 K; the search lets the outer 3 to 4 Å of each crystal mix, which for a reactive metal can take up most or all of the contact, as that may be only 11 Å thick", "the search is short and can miss the lowest arrangement, and the barriers have no image lowering or band bending", "the k-mesh is shifted to leave out the zone's centre, so states at a band's very edge aren't sampled; a negative barrier means that the Fermi level lies in the band, and its size is rough", "VASP supplied the band edges' small steps from the k-mesh to the true extrema, and the spin–orbit shift"], "caution": "Some of these results are doubtful; see the notes after them.", "electron_barrier_eV": 0.57, "hole_barrier_eV": 0.08, "hse06_band_gap_eV": 0.65, "interface_energy_J_per_m2": 0.96, "interface_energy_with_no_reservoir_J_per_m2": 1.06, "values_are": "means over the cells", "cells_without_a_result": 0, "barrier_standard_error_eV": 0.16, "barrier_standard_error_is": "from these cells' scatter", "chemical_potentials_against_the_elements_eV": {"Ge": 0.0, "Mo": -0.72, "Ir": -0.24}, "cells": [{"contact_face": "(10-10)", "contact_strains_percent": [2.9, -1.7], "area_angstrom2": 97.6, "formula": "Ge102Ir72Mo24", "electron_barrier_eV": 0.41, "hole_barrier_eV": 0.25, "interface_energy_J_per_m2": 1.04, "k_mesh": [4, 2, 1], "largest_force_eV_per_angstrom": 0.08, "relaxation_settled": true, "thickest_mixed_layer_angstrom": 0.0, "contact_atoms": 96, "contact_atoms_over_3.6_angstrom_from_the_semiconductors": 64, "structure_from_the_learned_potential": {"lattice_angstrom": [[0.0, 6.951, 0.0], [-14.047, -3.476, 0.0], [-3.907, -0.062, 38.082]], "species": ["Ir", "Ir", "Ir", "Ir", "Ir", "Ir", "Ir", "Ir", "Mo", "Mo", "Mo", "Mo", "Ir", "Ir", "Ir", "Ir", "Ir", "Ir", "Ir", "Mo", "Ir", "Mo", "Mo", "Mo", "Ir", "Ir", "Ir", "Ir", "Ir", "Ir", "Ir", "Ir", "Ge", "Ge", "Ge", "Ge", "Ge", "Ge", "Ge", "Ge", "Ge", "Ge", "Ge", "Ge", "Ge", "Ge", "Ge", "Ge", "Ge", "Ge", "Ge", "Ge", "Ge", "Ge", "Ge", "Ge", "Ge", "Ge", "Ge", "Ge", "Ge", "Ge", "Ge", "Ge", "Ge", "Ge", "Ge", "Ge", "Ge", "Ge", "Ge", "Ge", "Ge", "Ge", "Ge", "Ge", "Ge", "Ge", "Ge", "Ge", "Ge", "Ge", "Ge", "Ge", "Ge", "Ge", "Ge", "Ge", "Ge", "Ge", "Ge", "Ge", "Ge", "Ge", "Ge", "Ge", "Ge", "Ge", "Ge", "Ge", "Ge", "Ge", "Ge", "Ge", "Ge", "Ge", "Ge", "Ge", "Ge", "Ge", "Ge", "Ge", "Ge", "Ge", "Ge", "Ge", "Ge", "Ge", "Ge", "Ge", "Ge", "Ge", "Ge", "Ge", "Ge", "Ge", "Ge", "Ge", "Ge", "Ge", "Ge", "Ge", "Ge", "Ge", "Ir", "Ir", "Ir", "Ir", "Ir", "Ir", "Ir", "Ir", "Mo", "Mo", "Mo", "Mo", "Ir", "Ir", "Ir", "Ir", "Ir", "Ir", "Ir", "Ir", "Mo", "Mo", "Mo", "Mo", "Ir", "Ir", "Ir", "Ir", "Ir", "Ir", "Ir", "Ir", "Ir", "Ir", "Ir", "Ir", "Ir", "Ir", "Ir", "Ir", "Ir", "Ir", "Ir", "Ir", "Mo", "Mo", "Mo", "Mo", "Mo", "Mo", "Mo", "Mo", "Ir", "Ir", "Ir", "Ir", "Ir", "Ir", "Ir", "Ir", "Ir", "Ir", "Ir", "Ir"], "cartesian_positions_angstrom": [[-13.018, 2.597, -15.884], [-0.736, 1.318, -15.88], [-11.244, 0.42, -15.86], [-2.51, 3.501, -15.853], [-9.505, -1.741, -15.844], [-4.252, 5.662, -15.83], [-7.741, 3.036, -15.828], [-6.008, 0.886, -15.815], [-13.903, 0.219, -15.053], [-6.87, -1.517, -15.039], [-3.356, 1.107, -15.025], [-10.394, 2.81, -15.023], [-12.152, -1.962, -15.108], [-1.602, 5.878, -15.1], [-8.653, 0.669, -15.058], [-5.101, 3.263, -15.038], [-1.592, 2.431, -13.552], [-12.171, 1.48, -13.554], [-8.658, 4.076, -13.484], [-13.888, -3.269, -13.538], [-5.09, -0.16, -13.461], [-10.403, -0.723, -13.508], [-3.347, 4.633, -13.482], [-6.871, 1.987, -13.482], [-7.762, -0.418, -12.784], [-2.388, 0.038, -12.708], [-11.338, 3.895, -12.704], [-13.03, -0.911, -12.7], [-0.734, 4.812, -12.679], [-5.975, 4.385, -12.691], [-4.181, 2.28, -12.521], [-9.584, 1.618, -12.517], [-13.048, 2.516, -11.262], [-0.68, 1.348, -11.264], [-2.295, 3.498, -11.238], [-11.489, 0.337, -11.23], [-4.212, 0.069, -11.166], [-7.812, 4.862, -11.089], [-7.807, 1.091, -10.888], [-9.855, 3.455, -10.887], [-5.909, 2.751, -10.85], [-14.003, -3.441, -8.882], [-11.964, 0.035, -8.741], [-2.008, 3.47, -8.723], [-4.049, -0.014, -8.671], [-8.006, 0.086, -8.602], [-5.968, 3.433, -8.495], [-10.045, 3.474, -8.464], [-14.022, 1.191, -7.889], [-1.989, 1.135, -7.854], [-12.079, -2.275, -7.828], [-8.005, 4.665, -7.799], [-3.965, 4.638, -7.796], [-10.033, 1.151, -7.733], [-5.996, 1.131, -7.704], [-8.027, 4.634, -5.325], [-4.013, 4.634, -5.325], [-6.02, 1.158, -5.325], [0.0, 4.634, -5.325], [-2.007, 1.158, -5.325], [-10.033, 1.158, -5.325], [-12.04, -2.317, -5.325], [-6.02, -1.158, -4.506], [-2.007, 5.793, -4.506], [-4.013, 2.317, -4.506], [-12.04, 2.317, -4.506], [0.0, 2.317, -4.506], [-8.027, 2.317, -4.506], [-10.033, -1.158, -4.506], [-6.02, -1.158, -2.048], [-2.007, 5.793, -2.048], [-4.013, 2.317, -2.048], [-12.04, 2.317, -2.048], [0.0, 2.317, -2.048], [-8.027, 2.317, -2.048], [-10.033, -1.158, -2.048], [-4.013, 0.0, -1.229], [0.0, 6.951, -1.229], [-2.007, 3.476, -1.229], [-10.033, 3.476, -1.229], [-12.04, 0.0, -1.229], [-6.02, 3.476, -1.229], [-8.027, 0.0, -1.229], [-4.013, 0.0, 1.229], [0.0, 6.951, 1.229], [-2.007, 3.476, 1.229], [-10.033, 3.476, 1.229], [-12.04, 0.0, 1.229], [-6.02, 3.476, 1.229], [-8.027, 0.0, 1.229], [-2.007, 1.158, 2.048], [-12.04, -2.317, 2.048], [0.0, 4.634, 2.048], [-8.027, 4.634, 2.048], [-10.033, 1.158, 2.048], [-4.013, 4.634, 2.048], [-6.02, 1.158, 2.048], [-2.007, 1.158, 4.506], [-12.04, -2.317, 4.506], [0.0, 4.634, 4.506], [-8.027, 4.634, 4.506], [-10.033, 1.158, 4.506], [-4.013, 4.634, 4.506], [-6.02, 1.158, 4.506], [0.0, 2.317, 5.325], [-10.033, -1.158, 5.325], [-12.04, 2.317, 5.325], [-6.02, -1.158, 5.325], [-8.027, 2.317, 5.325], [-2.007, 5.793, 5.325], [-4.013, 2.317, 5.325], [-8.032, 2.355, 7.752], [-4.054, 2.347, 7.765], [-6.054, -1.21, 7.756], [-1.974, 5.758, 7.787], [-10.095, -1.188, 7.793], [-11.95, 2.286, 7.828], [-14.062, -1.163, 7.889], [-4.023, -0.009, 8.441], [-8.091, 0.018, 8.478], [-13.973, 3.402, 8.64], [-2.096, 3.476, 8.719], [-6.055, 3.416, 8.754], [-9.968, 3.499, 8.755], [-12.043, -0.014, 8.772], [-4.306, -0.27, 10.83], [-8.293, 0.395, 10.881], [-6.286, 1.919, 10.92], [-13.422, 3.054, 11.037], [-2.811, 3.86, 11.094], [-6.225, 5.059, 11.078], [-1.535, 1.089, 11.242], [-9.76, 3.841, 11.279], [-11.914, -0.199, 11.297], [-8.197, -1.44, 12.551], [-9.967, 0.737, 12.609], [-13.405, -1.766, 12.608], [-2.822, 6.027, 12.641], [-11.62, 3.013, 12.66], [-4.621, 1.31, 12.678], [-1.051, 3.913, 12.745], [-6.343, 3.397, 12.826], [-0.254, 6.252, 13.473], [-7.275, 0.985, 13.482], [-10.795, -1.598, 13.479], [-3.74, 3.632, 13.516], [-5.521, -1.131, 13.53], [-9.005, 3.114, 13.536], [-12.55, 0.622, 13.554], [-1.992, 1.486, 13.588], [-9.022, -0.297, 15.037], [-12.541, -2.885, 15.067], [-2.004, 4.955, 15.093], [-5.501, 2.314, 15.113], [-3.761, 0.161, 15.044], [-10.783, 1.888, 15.046], [-7.284, 4.505, 15.062], [-0.241, 2.765, 15.069], [-9.906, 4.283, 15.844], [-6.405, -0.056, 15.858], [-11.647, -0.504, 15.853], [-4.639, 4.72, 15.864], [-8.134, 2.087, 15.858], [-13.428, 1.69, 15.873], [-1.119, 0.378, 15.878], [-2.902, 2.57, 15.888], [-1.122, 3.848, 17.463], [-11.659, 2.982, 17.448], [-4.639, 1.234, 17.466], [-8.161, -1.361, 17.452], [-13.405, -1.798, 17.453], [-9.9, 0.805, 17.451], [-2.88, 6.024, 17.45], [-6.402, 3.419, 17.456], [-3.766, 3.637, 18.253], [-0.245, 6.243, 18.253], [-7.275, 1.024, 18.255], [-10.78, -1.581, 18.254], [-1.999, 1.456, 18.263], [-12.534, 0.594, 18.258], [-5.518, -1.146, 18.262], [-9.028, 3.197, 18.258], [-2.003, 4.94, 19.826], [-12.534, -2.883, 19.833], [-5.521, 2.329, 19.831], [-9.028, -0.276, 19.835], [-0.24, 2.761, 19.843], [-10.783, 1.896, 19.842], [-3.759, 0.156, 19.844], [-7.28, 4.506, 19.844], [-4.645, 4.715, 20.626], [-1.12, 0.372, 20.641], [-8.159, 2.113, 20.644], [-11.659, -0.49, 20.646], [-2.883, 2.556, 20.625], [-13.412, 1.684, 20.635], [-6.402, -0.057, 20.646], [-9.9, 4.282, 20.644]]}, "structure_relaxed_in_r2scan": {"lattice_angstrom": [[0.0, 6.951, 0.0], [-14.047, -3.476, 0.0], [-3.896, -0.071, 38.023]], "species": ["Ir", "Ir", "Ir", "Ir", "Ir", "Ir", "Ir", "Ir", "Mo", "Mo", "Mo", "Mo", "Ir", "Ir", "Ir", "Ir", "Ir", "Ir", "Ir", "Mo", "Ir", "Mo", "Mo", "Mo", "Ir", "Ir", "Ir", "Ir", "Ir", "Ir", "Ir", "Ir", "Ge", "Ge", "Ge", "Ge", "Ge", "Ge", "Ge", "Ge", "Ge", "Ge", "Ge", "Ge", "Ge", "Ge", "Ge", "Ge", "Ge", "Ge", "Ge", "Ge", "Ge", "Ge", "Ge", "Ge", "Ge", "Ge", "Ge", "Ge", "Ge", "Ge", "Ge", "Ge", "Ge", "Ge", "Ge", "Ge", "Ge", "Ge", "Ge", "Ge", "Ge", "Ge", "Ge", "Ge", "Ge", "Ge", "Ge", "Ge", "Ge", "Ge", "Ge", "Ge", "Ge", "Ge", "Ge", "Ge", "Ge", "Ge", "Ge", "Ge", "Ge", "Ge", "Ge", "Ge", "Ge", "Ge", "Ge", "Ge", "Ge", "Ge", "Ge", "Ge", "Ge", "Ge", "Ge", "Ge", "Ge", "Ge", "Ge", "Ge", "Ge", "Ge", "Ge", "Ge", "Ge", "Ge", "Ge", "Ge", "Ge", "Ge", "Ge", "Ge", "Ge", "Ge", "Ge", "Ge", "Ge", "Ge", "Ge", "Ge", "Ge", "Ge", "Ir", "Ir", "Ir", "Ir", "Ir", "Ir", "Ir", "Ir", "Mo", "Mo", "Mo", "Mo", "Ir", "Ir", "Ir", "Ir", "Ir", "Ir", "Ir", "Ir", "Mo", "Mo", "Mo", "Mo", "Ir", "Ir", "Ir", "Ir", "Ir", "Ir", "Ir", "Ir", "Ir", "Ir", "Ir", "Ir", "Ir", "Ir", "Ir", "Ir", "Ir", "Ir", "Ir", "Ir", "Mo", "Mo", "Mo", "Mo", "Mo", "Mo", "Mo", "Mo", "Ir", "Ir", "Ir", "Ir", "Ir", "Ir", "Ir", "Ir", "Ir", "Ir", "Ir", "Ir"], "cartesian_positions_angstrom": [[-13.031, 2.606, -15.859], [-0.734, 1.328, -15.861], [-11.245, 0.43, -15.838], [-2.519, 3.51, -15.832], [-9.52, -1.724, -15.833], [-4.24, 5.652, -15.824], [-7.737, 3.033, -15.831], [-6.021, 0.898, -15.814], [-13.91, 0.231, -14.999], [-6.872, -1.517, -15.017], [-3.37, 1.108, -14.994], [-10.403, 2.83, -14.994], [-12.157, -1.956, -15.088], [-1.612, 5.889, -15.077], [-8.649, 0.67, -15.044], [-5.116, 3.267, -15.033], [-1.61, 2.434, -13.517], [-12.159, 1.504, -13.51], [-8.644, 4.08, -13.527], [-13.884, -3.261, -13.53], [-5.1, -0.164, -13.458], [-10.408, -0.701, -13.51], [-3.356, 4.629, -13.477], [-6.882, 1.991, -13.471], [-7.769, -0.437, -12.778], [-2.414, 0.031, -12.692], [-11.322, 3.963, -12.665], [-13.056, -0.89, -12.695], [-0.737, 4.814, -12.668], [-5.97, 4.395, -12.686], [-4.197, 2.288, -12.522], [-9.541, 1.591, -12.503], [-13.038, 2.56, -11.243], [-0.72, 1.339, -11.252], [-2.314, 3.499, -11.227], [-11.489, 0.356, -11.23], [-4.238, 0.081, -11.142], [-7.92, 4.786, -11.146], [-7.753, 1.051, -10.878], [-9.939, 3.362, -10.821], [-5.924, 2.767, -10.843], [-14.014, -3.429, -8.852], [-11.974, 0.062, -8.732], [-2.007, 3.473, -8.716], [-4.053, -0.011, -8.647], [-8.004, 0.101, -8.582], [-5.973, 3.436, -8.495], [-10.061, 3.478, -8.418], [-14.028, 1.201, -7.893], [-1.99, 1.141, -7.857], [-12.089, -2.262, -7.823], [-8.008, 4.665, -7.808], [-3.973, 4.63, -7.794], [-10.034, 1.151, -7.727], [-5.998, 1.134, -7.7], [-8.027, 4.634, -5.325], [-4.013, 4.634, -5.325], [-6.02, 1.158, -5.325], [0.0, 4.634, -5.325], [-2.007, 1.158, -5.325], [-10.033, 1.158, -5.325], [-12.04, -2.317, -5.325], [-6.02, -1.158, -4.506], [-2.007, 5.793, -4.506], [-4.013, 2.317, -4.506], [-12.04, 2.317, -4.506], [0.0, 2.317, -4.506], [-8.027, 2.317, -4.506], [-10.033, -1.158, -4.506], [-6.02, -1.158, -2.048], [-2.007, 5.793, -2.048], [-4.013, 2.317, -2.048], [-12.04, 2.317, -2.048], [0.0, 2.317, -2.048], [-8.027, 2.317, -2.048], [-10.033, -1.158, -2.048], [-4.013, 0.0, -1.229], [0.0, 6.951, -1.229], [-2.007, 3.476, -1.229], [-10.033, 3.476, -1.229], [-12.04, 0.0, -1.229], [-6.02, 3.476, -1.229], [-8.027, 0.0, -1.229], [-4.013, 0.0, 1.229], [0.0, 6.951, 1.229], [-2.007, 3.476, 1.229], [-10.033, 3.476, 1.229], [-12.04, 0.0, 1.229], [-6.02, 3.476, 1.229], [-8.027, 0.0, 1.229], [-2.007, 1.158, 2.048], [-12.04, -2.317, 2.048], [0.0, 4.634, 2.048], [-8.027, 4.634, 2.048], [-10.033, 1.158, 2.048], [-4.013, 4.634, 2.048], [-6.02, 1.158, 2.048], [-2.007, 1.158, 4.506], [-12.04, -2.317, 4.506], [0.0, 4.634, 4.506], [-8.027, 4.634, 4.506], [-10.033, 1.158, 4.506], [-4.013, 4.634, 4.506], [-6.02, 1.158, 4.506], [0.0, 2.317, 5.325], [-10.033, -1.158, 5.325], [-12.04, 2.317, 5.325], [-6.02, -1.158, 5.325], [-8.027, 2.317, 5.325], [-2.007, 5.793, 5.325], [-4.013, 2.317, 5.325], [-8.031, 2.342, 7.746], [-4.041, 2.339, 7.753], [-6.052, -1.229, 7.775], [-1.954, 5.749, 7.783], [-10.096, -1.177, 7.794], [-11.961, 2.308, 7.831], [-14.062, -1.156, 7.893], [-4.005, -0.02, 8.391], [-8.088, 0.005, 8.487], [-13.981, 3.419, 8.65], [-2.092, 3.463, 8.714], [-6.041, 3.362, 8.717], [-9.963, 3.5, 8.736], [-12.051, -0.001, 8.747], [-4.222, -0.178, 10.775], [-8.266, 0.378, 10.892], [-6.285, 1.941, 10.909], [-13.449, 2.993, 11.063], [-2.846, 3.889, 11.084], [-6.117, 5.155, 11.154], [-1.53, 1.073, 11.23], [-9.71, 3.856, 11.266], [-11.945, -0.18, 11.277], [-8.205, -1.442, 12.581], [-9.972, 0.725, 12.604], [-13.373, -1.76, 12.629], [-2.836, 6.042, 12.637], [-11.598, 3.035, 12.64], [-4.644, 1.304, 12.678], [-1.043, 3.937, 12.702], [-6.323, 3.42, 12.809], [-0.255, 6.268, 13.483], [-7.271, 1.01, 13.458], [-10.793, -1.589, 13.493], [-3.728, 3.631, 13.476], [-5.546, -1.12, 13.572], [-9.012, 3.118, 13.531], [-12.543, 0.631, 13.543], [-2.001, 1.496, 13.575], [-9.01, -0.288, 15.036], [-12.541, -2.887, 15.062], [-2.006, 4.953, 15.076], [-5.497, 2.32, 15.094], [-3.758, 0.16, 15.024], [-10.778, 1.897, 15.019], [-7.284, 4.502, 15.05], [-0.24, 2.775, 15.017], [-9.92, 4.297, 15.844], [-6.408, -0.046, 15.864], [-11.634, -0.501, 15.84], [-4.62, 4.72, 15.864], [-8.124, 2.088, 15.859], [-13.431, 1.69, 15.866], [-1.104, 0.38, 15.864], [-2.895, 2.574, 15.88], [-1.116, 3.844, 17.446], [-11.656, 2.976, 17.431], [-4.633, 1.238, 17.442], [-8.153, -1.363, 17.438], [-13.408, -1.789, 17.436], [-9.896, 0.811, 17.428], [-2.874, 6.033, 17.432], [-6.401, 3.429, 17.44], [-3.763, 3.638, 18.231], [-0.246, 6.246, 18.228], [-7.266, 1.028, 18.239], [-10.777, -1.58, 18.218], [-1.996, 1.459, 18.235], [-12.533, 0.593, 18.232], [-5.514, -1.143, 18.241], [-9.025, 3.196, 18.232], [-2.002, 4.94, 19.798], [-12.529, -2.88, 19.796], [-5.512, 2.329, 19.81], [-9.028, -0.276, 19.809], [-0.24, 2.762, 19.814], [-10.781, 1.893, 19.81], [-3.753, 0.157, 19.818], [-7.27, 4.506, 19.818], [-4.636, 4.71, 20.595], [-1.111, 0.362, 20.613], [-8.15, 2.108, 20.613], [-11.651, -0.498, 20.601], [-2.881, 2.565, 20.589], [-13.412, 1.69, 20.601], [-6.4, -0.052, 20.614], [-9.902, 4.285, 20.597]]}}, {"contact_face": "(10-10)", "contact_strains_percent": [4.8, -3.5], "area_angstrom2": 97.6, "formula": "Ge107Ir82Mo24", "electron_barrier_eV": 0.73, "hole_barrier_eV": -0.08, "interface_energy_J_per_m2": 0.88, "rough_electron_barriers_at_the_semiconductors_upper_and_lower_faces_from_the_field_in_its_middle_eV": [0.83, 0.63], "k_mesh": [4, 4, 1], "largest_force_eV_per_angstrom": 0.063, "relaxation_settled": true, "thickest_mixed_layer_angstrom": 2.2, "contact_atoms": 106, "contact_atoms_over_3.6_angstrom_from_the_semiconductors": 66, "structure_from_the_learned_potential": {"lattice_angstrom": [[-2.007, 10.427, 0.0], [-8.027, -6.951, 0.0], [0.878, -2.397, 40.364]], "species": ["Ir", "Ir", "Ir", "Ir", "Ir", "Ir", "Ir", "Ir", "Mo", "Mo", "Mo", "Mo", "Ir", "Ir", "Ir", "Ir", "Ir", "Ir", "Ir", "Ir", "Mo", "Mo", "Mo", "Mo", "Ir", "Ir", "Ir", "Ir", "Ir", "Ir", "Ir", "Ir", "Ge", "Ge", "Ge", "Ge", "Ge", "Ge", "Ge", "Ge", "Ir", "Ir", "Ge", "Ge", "Ge", "Ge", "Ge", "Ge", "Ge", "Ge", "Ge", "Ge", "Ge", "Ge", "Ge", "Ge", "Ge", "Ge", "Ge", "Ge", "Ge", "Ge", "Ge", "Ge", "Ge", "Ge", "Ge", "Ge", "Ge", "Ge", "Ge", "Ge", "Ge", "Ge", "Ge", "Ge", "Ge", "Ge", "Ge", "Ge", "Ge", "Ge", "Ge", "Ge", "Ge", "Ge", "Ge", "Ge", "Ge", "Ge", "Ge", "Ge", "Ge", "Ge", "Ge", "Ge", "Ge", "Ge", "Ge", "Ge", "Ge", "Ge", "Ge", "Ge", "Ge", "Ge", "Ge", "Ge", "Ge", "Ge", "Ge", "Ge", "Ge", "Ge", "Ge", "Ge", "Ge", "Ge", "Ge", "Ge", "Ge", "Ge", "Ge", "Ge", "Ge", "Ge", "Ge", "Ge", "Ge", "Ge", "Ge", "Ge", "Ir", "Ge", "Ge", "Ir", "Ir", "Ge", "Ge", "Ge", "Ge", "Ir", "Ir", "Ir", "Ir", "Ir", "Ge", "Ge", "Ge", "Ir", "Ir", "Ir", "Ir", "Ir", "Ir", "Ir", "Ir", "Mo", "Ir", "Ir", "Mo", "Ir", "Mo", "Mo", "Ir", "Mo", "Mo", "Mo", "Mo", "Ir", "Ir", "Ir", "Ir", "Ir", "Ir", "Ir", "Ir", "Ir", "Ir", "Ir", "Ir", "Ir", "Ir", "Ir", "Ir", "Ir", "Ir", "Ir", "Ir", "Mo", "Mo", "Mo", "Mo", "Ir", "Ir", "Ir", "Ir", "Mo", "Mo", "Mo", "Mo", "Ir", "Ir", "Ir", "Ir", "Ir", "Ir", "Ir", "Ir", "Ir", "Ir", "Ir", "Ir"], "cartesian_positions_angstrom": [[-3.633, 6.897, -16.361], [-7.633, 3.402, -16.32], [-2.638, 1.691, -16.309], [-7.141, 0.825, -16.309], [-6.156, -4.395, -16.304], [-3.131, 4.267, -16.303], [-6.646, -1.812, -16.296], [-2.126, -0.94, -16.299], [-5.639, 5.152, -15.522], [-8.162, -6.145, -15.501], [-9.14, -0.921, -15.498], [-4.651, -0.052, -15.477], [-4.131, -2.676, -15.554], [-9.646, 1.688, -15.529], [-8.655, -3.524, -15.508], [-5.139, 2.53, -15.476], [-3.358, 5.602, -14.007], [-7.938, 4.69, -13.985], [-2.439, 0.398, -13.969], [-6.883, -0.517, -13.956], [-3.818, 8.15, -13.998], [-7.419, 2.121, -13.947], [-6.346, -3.105, -13.91], [-2.882, 2.944, -13.862], [-5.818, 6.487, -13.226], [-4.298, -1.396, -13.205], [-8.387, -4.822, -13.19], [-5.347, 3.868, -13.168], [-9.389, 0.404, -13.151], [-8.934, -2.217, -13.126], [-1.989, 9.919, -13.11], [-4.965, 1.228, -12.992], [-2.177, -1.025, -11.708], [-7.247, 5.015, -11.69], [-3.518, 4.779, -11.678], [-5.987, -0.682, -11.565], [-7.6, -3.297, -11.358], [-8.591, 2.061, -11.363], [-6.17, 2.684, -11.147], [-8.462, -0.576, -11.096], [-5.279, -3.062, -11.079], [-1.898, 3.045, -11.084], [-3.464, 1.194, -11.037], [-4.717, 7.042, -10.961], [-0.551, 0.834, -10.978], [-5.89, -3.395, -8.717], [-3.982, 0.096, -8.712], [-6.001, 3.382, -8.682], [-1.99, 3.426, -8.683], [-8.029, -6.86, -8.629], [-8.117, -0.14, -8.62], [-4.054, 6.948, -8.552], [-2.017, 8.129, -7.836], [-7.968, 4.684, -7.842], [-6.055, 1.086, -7.814], [-3.99, 4.585, -7.811], [-3.985, -2.218, -7.768], [-8.0, -2.425, -7.767], [-2.022, 1.189, -7.711], [-8.027, -2.317, -5.325], [-2.007, 8.11, -5.325], [-6.02, 1.158, -5.325], [-8.027, 4.634, -5.325], [-2.007, 1.158, -5.325], [-4.013, 4.634, -5.325], [-4.013, -2.317, -5.325], [-6.02, -1.158, -4.506], [-8.027, 2.317, -4.506], [-4.013, 2.317, -4.506], [-6.02, 5.793, -4.506], [-8.027, -4.634, -4.506], [-2.007, 5.793, -4.506], [-2.007, -1.158, -4.506], [-6.02, -1.158, -2.048], [-8.027, 2.317, -2.048], [-4.013, 2.317, -2.048], [-6.02, 5.793, -2.048], [-8.027, -4.634, -2.048], [-2.007, 5.793, -2.048], [-2.007, -1.158, -2.048], [-4.013, 0.0, -1.229], [-6.02, 3.476, -1.229], [-2.007, 3.476, -1.229], [-4.013, 6.951, -1.229], [-6.02, -3.476, -1.229], [-8.027, 0.0, -1.229], [-2.007, 10.427, -1.229], [-4.013, 0.0, 1.229], [-6.02, 3.476, 1.229], [-2.007, 3.476, 1.229], [-4.013, 6.951, 1.229], [-6.02, -3.476, 1.229], [-8.027, 0.0, 1.229], [0.0, 0.0, 1.229], [-2.007, 1.158, 2.048], [-4.013, 4.634, 2.048], [-8.027, -2.317, 2.048], [-2.007, 8.11, 2.048], [-4.013, -2.317, 2.048], [-6.02, 1.158, 2.048], [-8.027, 4.634, 2.048], [-2.007, 1.158, 4.506], [-4.013, 4.634, 4.506], [-8.027, -2.317, 4.506], [-2.007, 8.11, 4.506], [-4.013, -2.317, 4.506], [-6.02, 1.158, 4.506], [-8.027, 4.634, 4.506], [-8.027, -4.634, 5.325], [-2.007, 5.793, 5.325], [-6.02, -1.158, 5.325], [-8.027, 2.317, 5.325], [-2.007, -1.158, 5.325], [-4.013, 2.317, 5.325], [-6.02, 5.793, 5.325], [-8.004, 2.315, 7.693], [-8.004, -4.688, 7.737], [-3.958, 2.312, 7.774], [-6.092, 5.786, 7.805], [-6.082, -1.15, 7.833], [-1.992, 5.861, 7.852], [-2.047, -1.2, 7.885], [-5.983, 3.434, 8.524], [-1.918, 3.497, 8.593], [-9.991, 3.43, 8.626], [-4.079, 0.027, 8.716], [-4.093, 6.825, 8.753], [-6.102, -3.506, 8.763], [-8.043, 0.138, 8.778], [-5.747, 2.542, 10.843], [-0.826, 3.637, 10.851], [-8.189, 1.826, 10.886], [-7.484, -6.436, 10.941], [-4.66, -2.138, 11.015], [-4.392, 5.875, 11.125], [-4.28, 0.295, 11.208], [-6.477, -3.636, 11.194], [-1.853, 1.006, 11.317], [-7.51, 4.821, 12.308], [-6.552, -0.254, 12.409], [-2.381, 5.94, 12.408], [-5.182, 4.092, 12.748], [-5.797, 6.896, 12.858], [-8.271, -2.055, 12.868], [-8.305, -4.724, 12.903], [-8.832, 0.744, 12.984], [-9.965, 2.919, 13.023], [-4.182, 1.87, 13.047], [-3.567, -1.068, 13.144], [-2.778, 4.491, 14.458], [-3.27, 7.116, 14.482], [-5.882, -4.21, 14.506], [-7.281, 3.603, 14.548], [-6.682, 1.045, 14.596], [-6.199, -1.585, 14.585], [-2.254, 1.887, 14.613], [-1.737, -0.723, 14.642], [-8.282, -3.339, 15.247], [-5.266, 5.388, 15.197], [-8.771, -0.735, 15.27], [-4.797, 2.827, 15.342], [-7.788, -5.951, 15.307], [-9.236, 1.842, 15.377], [-3.764, -2.506, 15.379], [-4.249, 0.144, 15.383], [-2.007, 0.594, 16.915], [-3.005, 5.797, 16.789], [-6.515, -0.29, 16.853], [-7.543, 4.935, 16.822], [-3.51, 8.4, 16.942], [-2.515, 3.198, 16.915], [-6.023, -2.901, 16.937], [-7.019, 2.336, 16.948], [-4.521, 1.467, 17.71], [-5.517, 6.675, 17.688], [-9.034, 0.583, 17.682], [-8.02, -4.626, 17.695], [-4.021, -1.153, 17.717], [-5.012, 4.068, 17.688], [-8.539, -2.029, 17.697], [-9.521, 3.192, 17.717], [-2.261, 1.898, 19.285], [-3.262, 7.099, 19.278], [-6.775, 1.023, 19.289], [-5.767, -4.194, 19.286], [-1.749, -0.729, 19.29], [-2.76, 4.493, 19.275], [-6.273, -1.599, 19.283], [-7.269, 3.623, 19.29], [-4.267, 0.15, 20.089], [-5.264, 5.365, 20.088], [-8.78, -0.727, 20.078], [-7.769, -5.929, 20.082], [-4.765, 2.762, 20.069], [-3.76, -2.458, 20.068], [-9.279, 1.885, 20.071], [-8.278, -3.328, 20.062], [-2.503, 3.192, 21.655], [-3.51, 8.409, 21.659], [-7.026, 2.323, 21.654], [-6.014, -2.892, 21.66], [-2.008, 0.587, 21.677], [-3.01, 5.806, 21.673], [-6.519, -0.286, 21.672], [-7.531, 4.931, 21.683], [-5.022, 4.068, 22.454], [-4.013, -1.148, 22.461], [-9.534, 3.201, 22.472], [-8.521, -2.01, 22.455], [-4.511, 1.44, 22.466], [-5.519, 6.664, 22.474], [-9.026, 0.58, 22.46], [-8.025, -4.634, 22.47]]}, "structure_relaxed_in_r2scan": {"lattice_angstrom": [[-2.007, 10.427, 0.0], [-8.027, -6.951, 0.0], [0.883, -2.407, 40.343]], "species": ["Ir", "Ir", "Ir", "Ir", "Ir", "Ir", "Ir", "Ir", "Mo", "Mo", "Mo", "Mo", "Ir", "Ir", "Ir", "Ir", "Ir", "Ir", "Ir", "Ir", "Mo", "Mo", "Mo", "Mo", "Ir", "Ir", "Ir", "Ir", "Ir", "Ir", "Ir", "Ir", "Ge", "Ge", "Ge", "Ge", "Ge", "Ge", "Ge", "Ge", "Ir", "Ir", "Ge", "Ge", "Ge", "Ge", "Ge", "Ge", "Ge", "Ge", "Ge", "Ge", "Ge", "Ge", "Ge", "Ge", "Ge", "Ge", "Ge", "Ge", "Ge", "Ge", "Ge", "Ge", "Ge", "Ge", "Ge", "Ge", "Ge", "Ge", "Ge", "Ge", "Ge", "Ge", "Ge", "Ge", "Ge", "Ge", "Ge", "Ge", "Ge", "Ge", "Ge", "Ge", "Ge", "Ge", "Ge", "Ge", "Ge", "Ge", "Ge", "Ge", "Ge", "Ge", "Ge", "Ge", "Ge", "Ge", "Ge", "Ge", "Ge", "Ge", "Ge", "Ge", "Ge", "Ge", "Ge", "Ge", "Ge", "Ge", "Ge", "Ge", "Ge", "Ge", "Ge", "Ge", "Ge", "Ge", "Ge", "Ge", "Ge", "Ge", "Ge", "Ge", "Ge", "Ge", "Ge", "Ge", "Ge", "Ge", "Ge", "Ge", "Ir", "Ge", "Ge", "Ir", "Ir", "Ge", "Ge", "Ge", "Ge", "Ir", "Ir", "Ir", "Ir", "Ir", "Ge", "Ge", "Ge", "Ir", "Ir", "Ir", "Ir", "Ir", "Ir", "Ir", "Ir", "Mo", "Ir", "Ir", "Mo", "Ir", "Mo", "Mo", "Ir", "Mo", "Mo", "Mo", "Mo", "Ir", "Ir", "Ir", "Ir", "Ir", "Ir", "Ir", "Ir", "Ir", "Ir", "Ir", "Ir", "Ir", "Ir", "Ir", "Ir", "Ir", "Ir", "Ir", "Ir", "Mo", "Mo", "Mo", "Mo", "Ir", "Ir", "Ir", "Ir", "Mo", "Mo", "Mo", "Mo", "Ir", "Ir", "Ir", "Ir", "Ir", "Ir", "Ir", "Ir", "Ir", "Ir", "Ir", "Ir"], "cartesian_positions_angstrom": [[-3.619, 6.899, -16.352], [-7.645, 3.403, -16.334], [-2.64, 1.69, -16.319], [-7.128, 0.828, -16.319], [-6.147, -4.386, -16.315], [-3.171, 4.262, -16.312], [-6.675, -1.815, -16.298], [-2.132, -0.943, -16.31], [-5.631, 5.16, -15.5], [-8.166, -6.146, -15.474], [-9.137, -0.909, -15.463], [-4.651, -0.052, -15.458], [-4.134, -2.673, -15.553], [-9.65, 1.69, -15.53], [-8.67, -3.52, -15.524], [-5.157, 2.53, -15.522], [-3.345, 5.595, -14.035], [-7.949, 4.69, -14.03], [-2.441, 0.395, -14.023], [-6.887, -0.503, -14.0], [-3.827, 8.151, -13.935], [-7.411, 2.128, -13.912], [-6.356, -3.104, -13.888], [-2.849, 2.952, -13.849], [-5.824, 6.484, -13.224], [-4.322, -1.396, -13.212], [-8.374, -4.804, -13.202], [-5.36, 3.854, -13.193], [-9.365, 0.412, -13.143], [-8.912, -2.217, -13.099], [-1.98, 9.937, -13.086], [-4.951, 1.227, -12.971], [-2.2, -0.984, -11.727], [-7.317, 5.01, -11.687], [-3.517, 4.715, -11.712], [-6.076, -0.672, -11.575], [-7.599, -3.287, -11.309], [-8.518, 2.069, -11.394], [-6.141, 2.709, -11.156], [-8.587, -0.54, -11.019], [-5.275, -3.038, -11.116], [-1.88, 2.985, -11.1], [-3.507, 1.186, -10.964], [-4.761, 7.071, -10.967], [-0.548, 0.817, -10.952], [-5.886, -3.387, -8.731], [-3.992, 0.089, -8.677], [-6.008, 3.379, -8.669], [-1.964, 3.422, -8.688], [-8.038, -6.856, -8.59], [-8.126, -0.12, -8.556], [-4.04, 6.923, -8.56], [-2.034, 8.14, -7.83], [-7.967, 4.699, -7.85], [-6.059, 1.092, -7.805], [-3.971, 4.56, -7.821], [-3.979, -2.236, -7.774], [-7.993, -2.428, -7.77], [-2.031, 1.197, -7.707], [-8.027, -2.317, -5.325], [-2.007, 8.11, -5.325], [-6.02, 1.158, -5.325], [-8.027, 4.634, -5.325], [-2.007, 1.158, -5.325], [-4.013, 4.634, -5.325], [-4.013, -2.317, -5.325], [-6.02, -1.158, -4.506], [-8.027, 2.317, -4.506], [-4.013, 2.317, -4.506], [-6.02, 5.793, -4.506], [-8.027, -4.634, -4.506], [-2.007, 5.793, -4.506], [-2.007, -1.158, -4.506], [-6.02, -1.158, -2.048], [-8.027, 2.317, -2.048], [-4.013, 2.317, -2.048], [-6.02, 5.793, -2.048], [-8.027, -4.634, -2.048], [-2.007, 5.793, -2.048], [-2.007, -1.158, -2.048], [-4.013, 0.0, -1.229], [-6.02, 3.476, -1.229], [-2.007, 3.476, -1.229], [-4.013, 6.951, -1.229], [-6.02, -3.476, -1.229], [-8.027, 0.0, -1.229], [-2.007, 10.427, -1.229], [-4.013, 0.0, 1.229], [-6.02, 3.476, 1.229], [-2.007, 3.476, 1.229], [-4.013, 6.951, 1.229], [-6.02, -3.476, 1.229], [-8.027, 0.0, 1.229], [0.0, 0.0, 1.229], [-2.007, 1.158, 2.048], [-4.013, 4.634, 2.048], [-8.027, -2.317, 2.048], [-2.007, 8.11, 2.048], [-4.013, -2.317, 2.048], [-6.02, 1.158, 2.048], [-8.027, 4.634, 2.048], [-2.007, 1.158, 4.506], [-4.013, 4.634, 4.506], [-8.027, -2.317, 4.506], [-2.007, 8.11, 4.506], [-4.013, -2.317, 4.506], [-6.02, 1.158, 4.506], [-8.027, 4.634, 4.506], [-8.027, -4.634, 5.325], [-2.007, 5.793, 5.325], [-6.02, -1.158, 5.325], [-8.027, 2.317, 5.325], [-2.007, -1.158, 5.325], [-4.013, 2.317, 5.325], [-6.02, 5.793, 5.325], [-7.992, 2.317, 7.689], [-8.011, -4.676, 7.743], [-3.972, 2.305, 7.779], [-6.099, 5.794, 7.796], [-6.068, -1.137, 7.835], [-1.982, 5.859, 7.85], [-2.042, -1.186, 7.876], [-5.986, 3.45, 8.541], [-1.925, 3.495, 8.598], [-9.993, 3.434, 8.595], [-4.065, 0.029, 8.71], [-4.091, 6.831, 8.704], [-6.106, -3.488, 8.736], [-8.043, 0.139, 8.759], [-5.762, 2.563, 10.855], [-0.796, 3.623, 10.878], [-8.244, 1.726, 10.871], [-7.453, -6.506, 10.919], [-4.611, -2.142, 11.034], [-4.407, 5.918, 11.083], [-4.262, 0.285, 11.207], [-6.433, -3.606, 11.18], [-1.791, 0.984, 11.269], [-7.516, 4.836, 12.295], [-6.548, -0.238, 12.43], [-2.41, 5.936, 12.356], [-5.177, 4.097, 12.789], [-5.759, 6.881, 12.916], [-8.29, -2.054, 12.903], [-8.234, -4.732, 12.919], [-8.86, 0.729, 13.007], [-9.881, 2.984, 13.08], [-4.128, 1.905, 13.004], [-3.556, -1.065, 13.149], [-2.775, 4.486, 14.457], [-3.27, 7.098, 14.475], [-5.847, -4.212, 14.529], [-7.248, 3.623, 14.563], [-6.693, 1.04, 14.608], [-6.194, -1.562, 14.591], [-2.242, 1.884, 14.592], [-1.713, -0.729, 14.644], [-8.274, -3.337, 15.231], [-5.265, 5.391, 15.2], [-8.793, -0.736, 15.283], [-4.786, 2.815, 15.328], [-7.792, -5.94, 15.323], [-9.22, 1.845, 15.382], [-3.779, -2.506, 15.374], [-4.239, 0.152, 15.38], [-2.014, 0.594, 16.883], [-3.013, 5.791, 16.76], [-6.501, -0.289, 16.829], [-7.544, 4.93, 16.807], [-3.504, 8.392, 16.95], [-2.504, 3.193, 16.928], [-6.027, -2.905, 16.951], [-7.016, 2.336, 16.964], [-4.514, 1.464, 17.704], [-5.516, 6.678, 17.703], [-9.025, 0.579, 17.69], [-8.012, -4.627, 17.705], [-4.016, -1.154, 17.717], [-5.016, 4.064, 17.689], [-8.538, -2.032, 17.699], [-9.519, 3.187, 17.713], [-2.252, 1.895, 19.275], [-3.253, 7.097, 19.274], [-6.771, 1.021, 19.281], [-5.764, -4.196, 19.281], [-1.746, -0.727, 19.284], [-2.761, 4.492, 19.262], [-6.274, -1.599, 19.279], [-7.272, 3.62, 19.289], [-4.262, 0.146, 20.095], [-5.263, 5.363, 20.087], [-8.777, -0.732, 20.081], [-7.771, -5.932, 20.09], [-4.756, 2.76, 20.057], [-3.752, -2.458, 20.06], [-9.282, 1.88, 20.07], [-8.272, -3.329, 20.063], [-2.506, 3.192, 21.64], [-3.51, 8.402, 21.642], [-7.024, 2.318, 21.64], [-6.015, -2.897, 21.641], [-2.004, 0.586, 21.657], [-3.002, 5.8, 21.651], [-6.517, -0.29, 21.652], [-7.522, 4.928, 21.666], [-5.02, 4.068, 22.442], [-4.008, -1.154, 22.446], [-9.537, 3.192, 22.462], [-8.505, -2.016, 22.446], [-4.512, 1.438, 22.442], [-5.519, 6.662, 22.464], [-9.021, 0.58, 22.447], [-8.027, -4.634, 22.455]]}}], "notes_on_the_results": {"notes": ["at hole barriers under 0.02 eV the Fermi level is inside r²SCAN's own valence band, whose holes may hold the barrier up", "in 1 of its 2 cells the two crystals have mixed, so the interface isn't abrupt: the barrier there is that of the mixed layer found, and not of the contact's own crystal and face, and the interface energy includes the heat of that reaction, as far as this thin cell and short search let it go", "the search could add or remove atoms at the chemical potentials given, as if from a reservoir, and the interface energy includes what that gained; had the two crystals been their only source, with pure elements left over, the same cells would give 1.06 J/m², or less if those elements reacted in turn"]}, "run_times": ["structure search with the learned potential PET-MAD, 6 runs (131 to 237 atoms): 661 to 1,447 s each on 16 vCPUs (AMD EPYC, Intel Xeon).", "r²SCAN relaxation in our DFT code, 2 runs (198 to 213 atoms): 316 to 522 s each on 60 vCPUs (Intel Xeon).", "r²SCAN single point in our DFT code (198 atoms): 630 s on 60 vCPUs (Intel Xeon).", "r²SCAN single point in our DFT code (213 atoms): 414 s on 60 vCPUs (AMD EPYC)."]}